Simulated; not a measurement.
{"step": "Mo(EtCp)2* → Mo(cyclo[C(CHCH3)CHCHCHCH])(EtCp)* + H*", "abbreviations": {"EtCp": "ethylcyclopentadienyl, C7H9"}, "face": "Mo(110)", "about": "Part of a network of reactions for the thermal atomic layer deposition of Mo on itself. The slab was cut from the crystal at rev-vdW-DF2's lattice (a = 3.149 Å), and is 6.7 Å thick, with its lowest 50% of atoms held. In rev-vdW-DF2's tests of this slab with Cl, CO and an adatom, a finer k-mesh than the energies' moved an energy of adsorption by up to 0.03 eV (1.5%), a wider cell (where the site was the same) by 0.02 eV (0.8%), and more held layers by 0.02 eV (0.9%), where the percentages are of those energies' mean size. ", "method": "Plane-wave PAW DFT in our DFT code. rev-vdW-DF2 made the structures and vibrations, from starts that learned potentials proposed, and r²SCAN+rVV10, optB88-vdW and RPBE are single points on those structures. optB88-vdW is close kin to rev-vdW-DF2, so their agreement shows little, and RPBE has no dispersion, so it binds large fragments too weakly. A star marks what is adsorbed. Each fragment is alone in its cell on a clean face, where a film that grows is crowded and rough. Energies are electronic, with no zero-point energy unless they say so. The slab is Mo100, with its lowest 50 atoms held, in a cell of 1.75 nm² by 25 Å, with a dipole correction. Its k-mesh is 2×2 shifted for structures and 3×3 for energies, which are extrapolated from a Gaussian smearing of 0.2 eV. Each energy had a search for lower electronic states. rev-vdW-DF2's also tested for a magnet, and the other methods have spin only where it found one. Wavenumbers are with the slab held still, so by the reduced mass the stretch of a bond to one of its atoms is too low, by up to about half where that atom is much the lighter. Reactants and products are each at their lowest found, and apart, from runs that aren't among those timed here. Atoms count as bonded within 1.22 times the sum of their covalent radii plus 0.1 Å, and hollows of different stacking aren't told apart.", "search": "The learned potential PET-MAD began 18 scans and 40 guesses with the bonds half made, and refined the lowest, which it also tried at 24 other places. Another learned potential climbed from 32 copies of the lowest tops. DFT tried 2 of the lowest paths, and a lower one may exist. Moves between sites and conformers are taken to be faster than the step. One calculator jumped between all these structures, which is the likely cause of any warning on its trajectory's energy.", "known_errors": ["Against 15 barriers of small molecules on Ru, Rh, Ir and NiAl, derived from measurements (three are those of functionals that match molecular beams, one of them RPBE), the mean absolute error was 0.41 eV (46% of the mean size) in rev-vdW-DF2, 0.50 (55%) in r²SCAN+rVV10, 0.35 (39%) in optB88-vdW and 0.16 (18%) in RPBE. On average rev-vdW-DF2 put the 7 from the gas 0.56 eV (77%) too low, the 5 splittings on the surface 0.29 eV (31%) too low and the 3 recombinations 0.28 eV (22%) too high. In rev-vdW-DF2, 29 differences between them of over 0.2 eV (0.87 on average) were 58% off, and 86% had the right sign. So rev-vdW-DF2 missed our pass mark (0.2 eV and 25%, with differences under 50% off and 85% right in sign). RPBE met it. Trends between faces are barely tested. No measured case had a halogen, a precursor or a large ligand, or was on Mo or a silicide.", "In all 26 whole reactions that were checked against tabulated enthalpies (of metal halides, carbonyls and RuO₄), all four methods put the way from the gaseous precursor to the film too far uphill, by a mean 1.6 to 1.9 eV a molecule (47% to 57% of the mean size). Their spread doesn't show this error, and how it's shared among the steps is unknown.", "A random 162 steps were searched again on PET-MAD alone, about three times as hard and from another seed. In rev-vdW-DF2 its top was over 0.1 eV lower (about 14% of a typical barrier) in 24, and that much higher in 11. Only 10 of the lower ones were converged saddles that lead to the products, and those were at most 0.5 eV lower.", "As a test of the program alone, VASP made r²SCAN+rVV10 single points on the same structures for 1099 steps of smaller fragments without spin. Its barriers differed from our DFT code's by a mean 0.004 eV (0.6% of their mean size), and by at most 0.03."], "outcome": "The top is a saddle that was converged on DFT's forces, with a negative curvature along its mode. DFT relaxations from its two sides gave the structures before and after it. Those could stop at 0.05 eV/Å, so either may be a shelf and no true minimum.", "top_above_the_reactants_eV": {"rev-vdW-DF2": 0.54, "r²SCAN+rVV10": 0.57, "optB88-vdW": 0.59, "RPBE": 0.56, "range": "0.05 eV, 9% of their mean size (0.05 eV without RPBE)"}, "reaction_energy_eV": {"rev-vdW-DF2": -0.56, "r²SCAN+rVV10": -0.62, "optB88-vdW": -0.51, "RPBE": -0.56, "range": "0.11 eV, 20% of their mean size (0.11 eV without RPBE)", "signs": "agree"}, "rates": {"about": "By transition-state theory, at kT/h over the highest in free energy of the top and the two sides, with no tunnelling, diffusion or count of equivalent paths. Where two fragments meet, a constant is per site, and is to be multiplied by both coverages. The adsorbate's atoms vibrate harmonically on a rigid slab, with imaginary modes and those under 50 cm⁻¹ raised to that, which understates the entropy of what is loosely bound.", "°C": [200, 300, 400], "forward": {"rev-vdW-DF2_zero_point_change_to_the_top_eV": -0.13, "rev-vdW-DF2_prefactor_over_the_top_at_300_°C_per_s": "5.0e+12", "log10_rate_constant_per_s": {"rev-vdW-DF2": [8.2, 9.1, 9.7], "r²SCAN+rVV10": [7.9, 8.8, 9.5], "optB88-vdW": [7.7, 8.6, 9.3], "RPBE": [8.0, 8.9, 9.5], "range": [0.5, 0.5, 0.4], "range_without_RPBE": [0.5, 0.5, 0.4]}}, "backward": {"rev-vdW-DF2_zero_point_change_to_the_top_eV": -0.04, "rev-vdW-DF2_prefactor_over_the_top_at_300_°C_per_s": "1.2e+13", "log10_rate_constant_per_s": {"rev-vdW-DF2": [1.6, 3.7, 5.1], "r²SCAN+rVV10": [0.7, 2.9, 4.5], "optB88-vdW": [1.7, 3.7, 5.2], "RPBE": [1.5, 3.5, 5.0], "range": [1.0, 0.8, 0.7], "range_without_RPBE": [1.0, 0.8, 0.7]}}}, "in_rev-vdW-DF2": {"apart": {"Mo(EtCp)2*": "Mo to 4 Mo; C to 1 Mo (×4); H to 1 Mo (×2); C to 2 Mo; C to 3 Mo", "Mo(cyclo[C(CHCH3)CHCHCHCH])(EtCp)*": "Mo to 4 Mo; C to 1 Mo (×4); H to 1 Mo; C to 2 Mo (×3)", "H*": "H to 3 Mo"}, "along_the_path": {"before": {"eV_against_the_top_on_the_structures_mesh": -0.52, "parting_C22–H24_Å": 1.1, "bonded": "Mo to 4 Mo; C to 1 Mo (×3); C to 2 Mo (×2); C to 3 Mo"}, "top": {"eV_against_the_top_on_the_structures_mesh": 0.0, "parting_C22–H24_Å": 1.57, "bonded": "Mo to 4 Mo; C to 1 Mo (×5); H to 2 Mo; C to 2 Mo; C to 3 Mo"}, "after": {"eV_against_the_top_on_the_structures_mesh": -0.95, "parting_C22–H24_Å": 2.67, "bonded": "Mo to 4 Mo; C to 1 Mo (×4); C to 2 Mo (×2); H to 3 Mo; C to 3 Mo"}}, "at_the_top": {"bonds_to_the_slab_Å": {"Mo1–Mo(s)": [2.57, 2.61, 2.71, 3.04], "C10–Mo(s)": [2.6], "C22–Mo(s)": [2.66], "H24–Mo(s)": [1.85, 2.08], "C25–Mo(s)": [2.21], "C26–Mo(s)": [2.45], "C28–Mo(s)": [2.19], "C30–Mo(s)": [2.33, 2.42], "C32–Mo(s)": [2.38, 2.53, 2.67]}, "own_bonds_Å": {"C2–C6": 1.53, "Mo1–C9": 2.35, "C6–C9": 1.5, "Mo1–C10": 2.32, "C9–C10": 1.45, "Mo1–C12": 2.36, "C10–C12": 1.44, "Mo1–C14": 2.37, "C12–C14": 1.42, "Mo1–C16": 2.35, "C9–C16": 1.43, "C14–C16": 1.43, "C18–C22": 1.52, "C22–C25": 1.45, "C25–C26": 1.44, "Mo1–C28": 2.43, "C26–C28": 1.5, "C28–C30": 1.51, "C25–C32": 1.48, "C30–C32": 1.52}, "bader_charge_e": -1.41, "bader_charges_e": {"Mo1": 0.55, "C2": 0.03, "C6": 0.07, "C9": -0.1, "C10": -0.25, "C12": -0.11, "C14": -0.13, "C16": -0.15, "C18": 0.03, "C22": -0.09, "C25": -0.15, "C26": -0.23, "C28": -0.33, "C30": -0.31, "C32": -0.33}, "work_function_eV": {"clean": 4.84, "with_it": 3.83}, "d_band_centre_of_the_bonded_atoms_when_clean_eV": -0.2, "largest_move_of_a_slab_atom_Å": 0.2, "wavenumbers_cm-1": "911i 44 62 81 85 93 101 115 127 153 165 178 206 220 227 240 252 268 294 296 311 317 352 418 424 448 467 541 561 591 592 638 689 721 741 762 768 773 789 799 808 847 863 872 873 879 907 929 941 950 955 966 973 1001 1025 1025 1038 1040 1049 1095 1137 1146 1165 1181 1205 1218 1222 1280 1303 1321 1351 1354 1362 1371 1372 1390 1425 1433 1436 1445 1455 1558 2702 2773 2789 2869 2919 2933 2940 2963 2966 2980 2983 3008 3012 3029 3111 3124 3136", "structure_Å": "Mo1 0.00 0.00 2.02; C2 -0.57 3.99 4.65; H3 -0.22 3.53 5.59; H4 -0.22 5.03 4.62; H5 -1.67 4.00 4.68; C6 -0.06 3.21 3.43; H7 1.04 3.20 3.42; H8 -0.38 3.73 2.51; C9 -0.58 1.81 3.41; C10 -1.76 1.32 2.73; H11 -2.50 1.98 2.21; C12 -2.05 -0.01 3.20; H13 -2.91 -0.61 2.92; C14 -1.03 -0.37 4.12; H15 -0.95 -1.32 4.63; C16 -0.14 0.74 4.25; H17 0.74 0.78 4.89; C18 1.92 -5.90 3.50; H19 2.12 -5.46 4.50; H20 0.86 -5.71 3.25; H21 2.05 -6.99 3.56; C22 2.85 -5.30 2.47; H23 3.91 -5.60 2.58; H24 2.19 -6.25 1.41; C25 2.71 -3.87 2.22; C26 1.48 -3.13 2.13; H27 0.52 -3.54 2.49; C28 1.75 -1.67 2.28; H29 1.43 -1.21 3.25; C30 3.23 -1.52 2.00; H31 3.75 -0.78 2.61; C32 3.80 -2.93 1.90; H33 4.80 -3.13 2.33; Mo(s) -1.13 -1.15 0.03; Mo(s) -1.90 1.44 0.13; Mo(s) 1.71 -1.03 0.19; Mo(s) 0.81 1.51 0.06; Mo(s) 3.48 -6.29 0.09; Mo(s) 0.72 -6.27 -0.05; Mo(s) 2.57 -3.71 0.02; Mo(s) 4.39 -1.11 0.02; Mo(s) 5.34 -3.69 0.03"}}, "notes": ["Whatever has over nine atoms other than H is in a wider cell than the rest. Each energy is taken against its own cell's clean slab."], "doubts": ["Some of these results are doubtful; see the notes after them."], "notes_on_the_results": {"doubts": ["Mo(EtCp)2* has a ring that lies on the slab, and holds its Mo by only one carbon, so it's well on the way to splitting.", "Mo(cyclo[C(CHCH3)CHCHCHCH])(EtCp)* has a ring that lies on the slab, and holds its Mo by only one carbon, so it's well on the way to splitting."]}, "run_times": ["a search for a fragment's poses with the learned potential PET-MAD (133 atoms): 3,957 s on 16 vCPUs (Intel Xeon).", "a search for a step's saddles with the learned potential PET-MAD (133 atoms): 1,870 s on 16 vCPUs (AMD EPYC).", "rev-vdW-DF2 search for a saddle and its ends in our DFT code, with the learned potential PET-MAD choosing the steps (133 atoms): 2,488 s on 16 vCPUs (Intel Xeon).", "rev-vdW-DF2 relaxation of a slab in our DFT code (100 atoms): 112 s on 16 vCPUs (AMD EPYC).", "rev-vdW-DF2 single point on a slab in our DFT code, with a search for lower electronic states, 2 runs (100 atoms): 64 to 610 s each on 16 vCPUs (AMD EPYC).", "r²SCAN+rVV10 single point on a slab in our DFT code, with a search for lower electronic states, 2 runs (100 to 133 atoms): 253 to 285 s each on 16 vCPUs (AMD EPYC).", "optB88-vdW single point on a slab in our DFT code, with a search for lower electronic states, 2 runs (100 to 133 atoms): 78 to 133 s each on 16 vCPUs (AMD EPYC).", "RPBE single point on a slab in our DFT code, with a search for lower electronic states, 2 runs (100 to 133 atoms): 63 to 103 s each on 16 vCPUs (AMD EPYC).", "searches for saddles and their ends with a learned potential, and not DFT (133 atoms): 26 s on one shared H100.", "a run of our DFT code that needed more memory (133 atoms): 755 s on 16 vCPUs (Intel Xeon).", "rev-vdW-DF2 single point on a slab in our DFT code, with a search for lower electronic states (133 atoms): 443 s on 32 vCPUs (Intel Xeon).", "rev-vdW-DF2 force constants of an adsorbate by finite differences in our DFT code, 6 runs (133 atoms): 1,117 to 4,699 s each on 16 vCPUs (AMD EPYC, Intel Xeon)."]}